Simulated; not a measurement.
{"formula": "BaTeO3", "space_group": "P2_1/m", "property": "a calculation that gave no result", "of": {"calculation": "band gap's change with temperature"}, "method": {"name": "the non-adiabatic theory of Allen, Heine and Cardona, with r²SCAN's electrons and harmonic phonons from displaced atoms in a supercell", "program": "VASP 6.6.1, and our DFT code for the ground state and the response to a field"}, "notes": ["The remaining notes are on the crystal's structure and ground state.", "The gap in r²SCAN is typically 20 to 30% too narrow, by our tests."], "structure": {"cell": {"a": 4.638, "b": 5.937, "c": 7.102, "beta": 106.33}, "sites": [["Ba", "2e", 0.1608, 0.25, 0.3107], ["Te", "2e", 0.4292, 0.25, 0.8505], ["O", "2e", 0.8453, 0.25, 0.8872], ["O", "4f", 0.3223, 0.0123, 0.672]], "relaxed_in": "r²SCAN", "starting_structure": "a measured one from the Crystallography Open Database"}, "ground_state": {"method": "r²SCAN", "program": "our DFT code", "energy_above_hull_meV_per_atom": 0, "magnetic_order": "none"}, "notes_on_the_results": {"notes": ["In r²SCAN it has an imaginary phonon, of 6i meV, away from Γ, so there are no harmonic vibrations to average over. So soft a mode depends on the functional and the meshes, and needn't mean that the crystal distorts. That phonon's wave vector is (0.5, 0, 0), in the reciprocal axes of the cell that is given."]}, "run_times": {"this_calculation": ["Our DFT code, r²SCAN single point (10 atoms, 48 k-points): 10 s on 4 vCPUs (Intel Xeon 6975P-C).", "Our DFT code, r²SCAN DFPT permittivity and Born charges with their ground state (10 atoms, 48 k-points, further k-points of its own for the field's response): 20 s on 16 vCPUs (AMD EPYC).", "The learned potential PET-OMAD, relaxation, and quasi-harmonic phonons in supercells (10-atom unit cell): 1.7 min on 4 vCPUs (AMD EPYC).", "The learned potential PET-MAD, relaxation, and quasi-harmonic phonons in supercells (10-atom unit cell): 90 s on 4 vCPUs (Intel Xeon)."]}}